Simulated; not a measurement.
{"series": "A free film of a compound in the phase wurtzite (P6₃mc) with (0001) faces, 7 layers of cations thick, in a 2×2 cell, at its crystal's own lattice, with 3 × (OH⁻ added on the polarisation's positive face and H⁺ added on its negative one) in the cell, doped with 1 × (1 Y for the host's cation) in the cell", "what_changes": "the compound", "about": "These values are gathered from the members' own records, and the series may have further members that aren't given here. A pair of members is compared in the methods that have both. The methods disagree on it if two put it in opposite orders, each by more than any stated margin, and it's otherwise too close to tell if one is within that margin. Signs are counted likewise. A percentage is null where the mean size is within the margin. Agreement between methods doesn't show that they're right.", "quantities": [{"quantity": "the segregation energy from the middle to the top layer, in eV for each atom of the first-named dopant", "methods_and_checks": ["Single points, in VASP unless another code is named, on r²SCAN+rVV10 structures that the learned potential PET-MAD searched, at 0 K with static nuclei. One-shot HSE06 is HSE06's energy and levels on r²SCAN+rVV10's orbitals, without self-consistency. Each member is in the lowest form that was found to keep its phase and its dopants' depth, and their sites in those needn't be alike. r²SCAN+rVV10's segregation energies, against 4 estimated from annealed surfaces (Y in ZrO2 and Al2O3, Ca in MgO and Mg in Al2O3): 143% off on average (our mark is 50%), and 3 are too large in size; 4 of 4 have the right sign. This missed our marks. Their trends across dopants, and the solution energies, are unchecked. A search with twice the effort, from another seed, found a lower form, by over 0.05 eV a cell, in 3 of 35 of the dopants' depths that keep their phase. The largest gain was 1.05 eV a cell, or 70% of their mean solution energy."], "members": [{"member": "AlN", "note": "Its record lists doubts. Its top is the polarisation's positive face.", "r²SCAN+rVV10": -3.795, "r²SCAN": -3.806, "PBEsol": -3.328, "LDA": -3.305, "one-shot HSE06": -3.763}, {"member": "GaN", "note": "Its top is the polarisation's positive face.", "r²SCAN+rVV10": -3.623, "r²SCAN": -3.609, "PBEsol": -3.336, "LDA": -3.353, "one-shot HSE06": -3.664}], "agreement": {"margin": 0.03, "all methods": {"on_each_member's_sign": {"agree": 2, "disagree": 0}, "on_each_pair's_order": {"agree": 0, "disagree": 1}}, "r²SCAN against r²SCAN+rVV10": {"on_each_member's_sign": {"agree": 2, "disagree": 0}, "on_each_pair's_order": {"agree": 1, "disagree": 0}, "mean_difference": 0.0015, "mean_absolute_difference_as_percent_of_the_mean_size": 0.3, "mean_absolute_difference_in_changes_between_members_as_percent_of_their_mean_size": 14.5}, "PBEsol against r²SCAN+rVV10": {"on_each_member's_sign": {"agree": 2, "disagree": 0}, "on_each_pair's_order": {"agree": 0, "disagree": 0, "too_close_to_tell": 1}, "mean_difference": 0.377, "mean_absolute_difference_as_percent_of_the_mean_size": 10.2, "mean_absolute_difference_in_changes_between_members_as_percent_of_their_mean_size": 104.7}, "LDA against r²SCAN+rVV10": {"on_each_member's_sign": {"agree": 2, "disagree": 0}, "on_each_pair's_order": {"agree": 0, "disagree": 1}, "mean_difference": 0.38, "mean_absolute_difference_as_percent_of_the_mean_size": 10.2, "mean_absolute_difference_in_changes_between_members_as_percent_of_their_mean_size": 127.9}, "one-shot HSE06 against r²SCAN+rVV10": {"on_each_member's_sign": {"agree": 2, "disagree": 0}, "on_each_pair's_order": {"agree": 1, "disagree": 0}, "mean_difference": -0.0045, "mean_absolute_difference_as_percent_of_the_mean_size": 1.0, "mean_absolute_difference_in_changes_between_members_as_percent_of_their_mean_size": 42.4}}}, {"quantity": "the segregation energy from the middle to the bottom layer, in eV for each atom of the first-named dopant", "methods_and_checks": ["Single points, in VASP unless another code is named, on r²SCAN+rVV10 structures that the learned potential PET-MAD searched, at 0 K with static nuclei. One-shot HSE06 is HSE06's energy and levels on r²SCAN+rVV10's orbitals, without self-consistency. Each member is in the lowest form that was found to keep its phase and its dopants' depth, and their sites in those needn't be alike. r²SCAN+rVV10's segregation energies, against 4 estimated from annealed surfaces (Y in ZrO2 and Al2O3, Ca in MgO and Mg in Al2O3): 143% off on average (our mark is 50%), and 3 are too large in size; 4 of 4 have the right sign. This missed our marks. Their trends across dopants, and the solution energies, are unchecked. A search with twice the effort, from another seed, found a lower form, by over 0.05 eV a cell, in 3 of 35 of the dopants' depths that keep their phase. The largest gain was 1.05 eV a cell, or 70% of their mean solution energy."], "members": [{"member": "AlN", "note": "Its record lists doubts. Its top is the polarisation's positive face.", "r²SCAN+rVV10": -0.094, "r²SCAN": -0.134, "PBEsol": 0.006, "LDA": 0.086, "one-shot HSE06": -0.042}, {"member": "GaN", "note": "Its top is the polarisation's positive face.", "r²SCAN+rVV10": -0.045, "r²SCAN": -0.036, "PBEsol": -0.037, "LDA": -0.046, "one-shot HSE06": -0.032}], "agreement": {"margin": 0.03, "all methods": {"on_each_member's_sign": {"agree": 1, "disagree": 1}, "on_each_pair's_order": {"agree": 0, "disagree": 1}}, "r²SCAN against r²SCAN+rVV10": {"on_each_member's_sign": {"agree": 2, "disagree": 0}, "on_each_pair's_order": {"agree": 1, "disagree": 0}, "mean_difference": -0.0155, "mean_absolute_difference_as_percent_of_the_mean_size": 35.3, "mean_absolute_difference_in_changes_between_members_as_percent_of_their_mean_size": 100.0}, "PBEsol against r²SCAN+rVV10": {"on_each_member's_sign": {"agree": 1, "disagree": 0, "too_close_to_tell": 1}, "on_each_pair's_order": {"agree": 0, "disagree": 1}, "mean_difference": 0.054, "mean_absolute_difference_as_percent_of_the_mean_size": 77.7, "mean_absolute_difference_in_changes_between_members_as_percent_of_their_mean_size": 187.8}, "LDA against r²SCAN+rVV10": {"on_each_member's_sign": {"agree": 1, "disagree": 1}, "on_each_pair's_order": {"agree": 0, "disagree": 1}, "mean_difference": 0.0895, "mean_absolute_difference_as_percent_of_the_mean_size": 130.2, "mean_absolute_difference_in_changes_between_members_as_percent_of_their_mean_size": 369.4}, "one-shot HSE06 against r²SCAN+rVV10": {"on_each_member's_sign": {"agree": 2, "disagree": 0}, "on_each_pair's_order": {"agree": 0, "disagree": 0, "too_close_to_tell": 1}, "mean_difference": 0.0325, "mean_absolute_difference_as_percent_of_the_mean_size": 46.8, "mean_absolute_difference_in_changes_between_members_as_percent_of_their_mean_size": 79.6}}}, {"quantity": "the solution energy in the middle, against the dopants' and the host's own compounds, in eV for each atom of the first-named dopant", "methods_and_checks": ["Single points, in VASP unless another code is named, on r²SCAN+rVV10 structures that the learned potential PET-MAD searched, at 0 K with static nuclei. One-shot HSE06 is HSE06's energy and levels on r²SCAN+rVV10's orbitals, without self-consistency. Each member is in the lowest form that was found to keep its phase and its dopants' depth, and their sites in those needn't be alike. r²SCAN+rVV10's segregation energies, against 4 estimated from annealed surfaces (Y in ZrO2 and Al2O3, Ca in MgO and Mg in Al2O3): 143% off on average (our mark is 50%), and 3 are too large in size; 4 of 4 have the right sign. This missed our marks. Their trends across dopants, and the solution energies, are unchecked. A search with twice the effort, from another seed, found a lower form, by over 0.05 eV a cell, in 3 of 35 of the dopants' depths that keep their phase. The largest gain was 1.05 eV a cell, or 70% of their mean solution energy."], "members": [{"member": "AlN", "note": "Its record lists doubts. Its top is the polarisation's positive face.", "r²SCAN+rVV10": 2.687, "r²SCAN": 2.679, "PBEsol": 2.458, "LDA": 2.358, "one-shot HSE06": 2.606}, {"member": "GaN", "note": "Its top is the polarisation's positive face.", "r²SCAN+rVV10": 2.07, "r²SCAN": 2.044, "PBEsol": 1.922, "LDA": 1.862, "one-shot HSE06": 2.006}], "agreement": {"margin": 0.03, "all methods": {"on_each_member's_sign": {"agree": 2, "disagree": 0}, "on_each_pair's_order": {"agree": 1, "disagree": 0}}, "r²SCAN against r²SCAN+rVV10": {"on_each_member's_sign": {"agree": 2, "disagree": 0}, "on_each_pair's_order": {"agree": 1, "disagree": 0}, "mean_difference": -0.017, "mean_absolute_difference_as_percent_of_the_mean_size": 0.7, "mean_absolute_difference_in_changes_between_members_as_percent_of_their_mean_size": 2.9}, "PBEsol against r²SCAN+rVV10": {"on_each_member's_sign": {"agree": 2, "disagree": 0}, "on_each_pair's_order": {"agree": 1, "disagree": 0}, "mean_difference": -0.188, "mean_absolute_difference_as_percent_of_the_mean_size": 7.9, "mean_absolute_difference_in_changes_between_members_as_percent_of_their_mean_size": 13.1}, "LDA against r²SCAN+rVV10": {"on_each_member's_sign": {"agree": 2, "disagree": 0}, "on_each_pair's_order": {"agree": 1, "disagree": 0}, "mean_difference": -0.268, "mean_absolute_difference_as_percent_of_the_mean_size": 11.3, "mean_absolute_difference_in_changes_between_members_as_percent_of_their_mean_size": 19.6}, "one-shot HSE06 against r²SCAN+rVV10": {"on_each_member's_sign": {"agree": 2, "disagree": 0}, "on_each_pair's_order": {"agree": 1, "disagree": 0}, "mean_difference": -0.0725, "mean_absolute_difference_as_percent_of_the_mean_size": 3.0, "mean_absolute_difference_in_changes_between_members_as_percent_of_their_mean_size": 2.8}}}, {"quantity": "the solution energy in the top layer, against the dopants' and the host's own compounds, in eV for each atom of the first-named dopant", "methods_and_checks": ["Single points, in VASP unless another code is named, on r²SCAN+rVV10 structures that the learned potential PET-MAD searched, at 0 K with static nuclei. One-shot HSE06 is HSE06's energy and levels on r²SCAN+rVV10's orbitals, without self-consistency. Each member is in the lowest form that was found to keep its phase and its dopants' depth, and their sites in those needn't be alike. r²SCAN+rVV10's segregation energies, against 4 estimated from annealed surfaces (Y in ZrO2 and Al2O3, Ca in MgO and Mg in Al2O3): 143% off on average (our mark is 50%), and 3 are too large in size; 4 of 4 have the right sign. This missed our marks. Their trends across dopants, and the solution energies, are unchecked. A search with twice the effort, from another seed, found a lower form, by over 0.05 eV a cell, in 3 of 35 of the dopants' depths that keep their phase. The largest gain was 1.05 eV a cell, or 70% of their mean solution energy."], "members": [{"member": "AlN", "note": "Its record lists doubts. Its top is the polarisation's positive face.", "r²SCAN+rVV10": -1.108, "r²SCAN": -1.127, "PBEsol": -0.87, "LDA": -0.947, "one-shot HSE06": -1.157}, {"member": "GaN", "note": "Its top is the polarisation's positive face.", "r²SCAN+rVV10": -1.553, "r²SCAN": -1.565, "PBEsol": -1.414, "LDA": -1.49, "one-shot HSE06": -1.659}], "agreement": {"margin": 0.03, "all methods": {"on_each_member's_sign": {"agree": 2, "disagree": 0}, "on_each_pair's_order": {"agree": 1, "disagree": 0}}, "r²SCAN against r²SCAN+rVV10": {"on_each_member's_sign": {"agree": 2, "disagree": 0}, "on_each_pair's_order": {"agree": 1, "disagree": 0}, "mean_difference": -0.0155, "mean_absolute_difference_as_percent_of_the_mean_size": 1.2, "mean_absolute_difference_in_changes_between_members_as_percent_of_their_mean_size": 1.6}, "PBEsol against r²SCAN+rVV10": {"on_each_member's_sign": {"agree": 2, "disagree": 0}, "on_each_pair's_order": {"agree": 1, "disagree": 0}, "mean_difference": 0.189, "mean_absolute_difference_as_percent_of_the_mean_size": 14.2, "mean_absolute_difference_in_changes_between_members_as_percent_of_their_mean_size": 22.2}, "LDA against r²SCAN+rVV10": {"on_each_member's_sign": {"agree": 2, "disagree": 0}, "on_each_pair's_order": {"agree": 1, "disagree": 0}, "mean_difference": 0.112, "mean_absolute_difference_as_percent_of_the_mean_size": 8.4, "mean_absolute_difference_in_changes_between_members_as_percent_of_their_mean_size": 22.0}, "one-shot HSE06 against r²SCAN+rVV10": {"on_each_member's_sign": {"agree": 2, "disagree": 0}, "on_each_pair's_order": {"agree": 1, "disagree": 0}, "mean_difference": -0.0775, "mean_absolute_difference_as_percent_of_the_mean_size": 5.8, "mean_absolute_difference_in_changes_between_members_as_percent_of_their_mean_size": 12.8}}}, {"quantity": "the change in the top's vacuum level over the bottom's, with the dopants in the top layer, in eV", "methods_and_checks": ["Single points, in VASP unless another code is named, on r²SCAN+rVV10 structures that the learned potential PET-MAD searched, at 0 K with static nuclei. One-shot HSE06 is HSE06's energy and levels on r²SCAN+rVV10's orbitals, without self-consistency. Each member is in the lowest form that was found to keep its phase and its dopants' depth, and their sites in those needn't be alike. It hasn't been checked against measurements. A search with twice the effort, from another seed, found a lower form, by over 0.05 eV a cell, in 3 of 35 of the dopants' depths that keep their phase. The largest gain was 1.05 eV a cell, or 70% of their mean solution energy. With hydrogen on the faces, the levels depend on which of several nearly tied arrangements is lowest. In 33 of our first 94 watered films with several forms, those within 0.1 eV of each other differed by over 0.5 eV in the vacuum's step, and by up to 1.9 eV, or 30% of an ionisation energy. A doped film often has several nearly tied forms, and which is lowest can change the vacuum's step by 1 eV, or as much as its whole size."], "members": [{"member": "AlN", "note": "Its record lists doubts. Its top is the polarisation's positive face.", "r²SCAN+rVV10": -0.14, "r²SCAN": -0.14, "PBEsol": -0.11, "LDA": -0.09}, {"member": "GaN", "note": "Its top is the polarisation's positive face.", "r²SCAN+rVV10": -0.01, "r²SCAN": -0.01, "PBEsol": 0.01, "LDA": 0.02}], "agreement": {"margin": 0.05, "all methods": {"on_each_member's_sign": {"agree": 1, "disagree": 0, "too_close_to_tell": 1}, "on_each_pair's_order": {"agree": 1, "disagree": 0}}, "r²SCAN against r²SCAN+rVV10": {"on_each_member's_sign": {"agree": 1, "disagree": 0, "too_close_to_tell": 1}, "on_each_pair's_order": {"agree": 1, "disagree": 0}, "mean_difference": 0.0, "mean_absolute_difference_as_percent_of_the_mean_size": 0.0, "mean_absolute_difference_in_changes_between_members_as_percent_of_their_mean_size": 0.0}, "PBEsol against r²SCAN+rVV10": {"on_each_member's_sign": {"agree": 1, "disagree": 0, "too_close_to_tell": 1}, "on_each_pair's_order": {"agree": 1, "disagree": 0}, "mean_difference": 0.025, "mean_absolute_difference_as_percent_of_the_mean_size": 33.3, "mean_absolute_difference_in_changes_between_members_as_percent_of_their_mean_size": 7.7}, "LDA against r²SCAN+rVV10": {"on_each_member's_sign": {"agree": 1, "disagree": 0, "too_close_to_tell": 1}, "on_each_pair's_order": {"agree": 1, "disagree": 0}, "mean_difference": 0.04, "mean_absolute_difference_as_percent_of_the_mean_size": 53.3, "mean_absolute_difference_in_changes_between_members_as_percent_of_their_mean_size": 15.4}}}]}